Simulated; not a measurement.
{"series": "Ions by the loss of cod from M(acac)(cod), in the gas", "what_changes": "the central atom, M", "about": "These values are gathered from the members' own records, and the series may have further members that aren't given here. A pair of members is compared in the methods that have both. The methods disagree on it if two put it in opposite orders, each by more than any stated margin, and it's otherwise too close to tell if one is within that margin. Signs are counted likewise. A percentage is null where the mean size is within the margin. Agreement between methods doesn't show that they're right.", "quantities": [{"quantity": "the threshold at 0 K of dissociative ionisation, in eV", "methods_and_checks": ["A threshold is the least energy that an electron has to bring for the parts at rest, with no barrier or resonance calculated, and a negative one means that the step gives out energy. Single points in PySCF, in a triple-zeta basis with diffuse functions (quadruple zeta for CCSD(T)), on ωB97X-D3(BJ) structures, with a shared spin–orbit shift and, unless the value is vertical, zero-point energy. A member may never have been made. Each ion has the lowest form that any start reached. Other isomers weren't searched for, and may lie lower. The check that follows covers only the members that are marked as within it. On 16 measured thresholds of dissociative ionisation (of halomethanes, three hydrides and three carbonyls), ωB97M-V is off by a mean of 0.25 eV (2.1%), which passes the limit of 3% that was set beforehand, as do its trends."], "members": [{"member": "e⁻ + Ru(acac)(cod) → Ru(acac)⁺ + cod + 2 e⁻", "ωB97M-V": 10.22, "PBE0-D3(BJ)": 10.35, "r²SCAN-D4": 10.58, "B2GP-PLYP-D3(BJ)": 10.72}, {"member": "e⁻ + Rh(acac)(cod) → Rh(acac)⁺ + cod + 2 e⁻", "ωB97M-V": 10.56, "PBE0-D3(BJ)": 10.65, "r²SCAN-D4": 10.88, "B2GP-PLYP-D3(BJ)": 11.19}, {"member": "e⁻ + Ir(acac)(cod) → Ir(acac)⁺ + cod + 2 e⁻", "ωB97M-V": 11.78, "PBE0-D3(BJ)": 11.99, "r²SCAN-D4": 12.12, "B2GP-PLYP-D3(BJ)": 12.42}], "agreement": {"margin": 0.05, "all methods": {"on_each_member's_sign": {"agree": 3, "disagree": 0}, "on_each_pair's_order": {"agree": 3, "disagree": 0}}, "PBE0-D3(BJ) against ωB97M-V": {"on_each_member's_sign": {"agree": 3, "disagree": 0}, "on_each_pair's_order": {"agree": 3, "disagree": 0}, "mean_difference": 0.143, "mean_absolute_difference_as_percent_of_the_mean_size": 1.3, "mean_absolute_difference_in_changes_between_members_as_percent_of_their_mean_size": 7.7}, "r²SCAN-D4 against ωB97M-V": {"on_each_member's_sign": {"agree": 3, "disagree": 0}, "on_each_pair's_order": {"agree": 3, "disagree": 0}, "mean_difference": 0.34, "mean_absolute_difference_as_percent_of_the_mean_size": 3.1, "mean_absolute_difference_in_changes_between_members_as_percent_of_their_mean_size": 2.6}, "B2GP-PLYP-D3(BJ) against ωB97M-V": {"on_each_member's_sign": {"agree": 3, "disagree": 0}, "on_each_pair's_order": {"agree": 3, "disagree": 0}, "mean_difference": 0.59, "mean_absolute_difference_as_percent_of_the_mean_size": 5.4, "mean_absolute_difference_in_changes_between_members_as_percent_of_their_mean_size": 9.0}}}, {"quantity": "the threshold at 0 K of dissociative attachment, with the electron on what remains, in eV", "methods_and_checks": ["A threshold is the least energy that an electron has to bring for the parts at rest, with no barrier or resonance calculated, and a negative one means that the step gives out energy. Single points in PySCF, in a triple-zeta basis with diffuse functions (quadruple zeta for CCSD(T)), on ωB97X-D3(BJ) structures, with a shared spin–orbit shift and, unless the value is vertical, zero-point energy. A member may never have been made. Each ion has the lowest form that any start reached. Other isomers weren't searched for, and may lie lower. Thresholds of attachment aren't checked against measurements."], "members": [{"member": "e⁻ + Ru(acac)(cod) → Ru(acac)⁻ + cod", "ωB97M-V": 3.14, "PBE0-D3(BJ)": 3.25, "r²SCAN-D4": 3.39, "B2GP-PLYP-D3(BJ)": 3.54}, {"member": "e⁻ + Rh(acac)(cod) → Rh(acac)⁻ + cod", "note": "The methods disagree on the spin of Rh(acac)⁻: the quartet is lower in B2GP-PLYP-D3(BJ), by up to 0.12 eV. The relaxed Rh(acac)⁻ is taken as the doublet in every method. In ωB97M-V, Rh(acac)⁻ is a mixture of spins (⟨S²⟩ is 1.20, against 0.75 for a pure doublet), and no energy is corrected for that.", "ωB97M-V": 3.03, "PBE0-D3(BJ)": 3.19, "r²SCAN-D4": 3.41, "B2GP-PLYP-D3(BJ)": 3.79}, {"member": "e⁻ + Ir(acac)(cod) → Ir(acac)⁻ + cod", "note": "The doublet of Ir(acac)⁻ lies too close to its quartet to be sure of its spin.", "ωB97M-V": 4.31, "PBE0-D3(BJ)": 4.54, "r²SCAN-D4": 4.53, "B2GP-PLYP-D3(BJ)": 4.85}], "agreement": {"margin": 0.05, "all methods": {"on_each_member's_sign": {"agree": 3, "disagree": 0}, "on_each_pair's_order": {"agree": 2, "disagree": 1}}, "PBE0-D3(BJ) against ωB97M-V": {"on_each_member's_sign": {"agree": 3, "disagree": 0}, "on_each_pair's_order": {"agree": 3, "disagree": 0}, "mean_difference": 0.167, "mean_absolute_difference_as_percent_of_the_mean_size": 4.8, "mean_absolute_difference_in_changes_between_members_as_percent_of_their_mean_size": 9.4}, "r²SCAN-D4 against ωB97M-V": {"on_each_member's_sign": {"agree": 3, "disagree": 0}, "on_each_pair's_order": {"agree": 2, "disagree": 0, "too_close_to_tell": 1}, "mean_difference": 0.283, "mean_absolute_difference_as_percent_of_the_mean_size": 8.1, "mean_absolute_difference_in_changes_between_members_as_percent_of_their_mean_size": 12.5}, "B2GP-PLYP-D3(BJ) against ωB97M-V": {"on_each_member's_sign": {"agree": 3, "disagree": 0}, "on_each_pair's_order": {"agree": 2, "disagree": 1}, "mean_difference": 0.567, "mean_absolute_difference_as_percent_of_the_mean_size": 16.2, "mean_absolute_difference_in_changes_between_members_as_percent_of_their_mean_size": 28.1}}}]}